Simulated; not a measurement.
{"what": "Modifying a surface, as before an etch: added HF, on a rearranged form of amorphous Si₃N₄ with NH₂ and NH", "coverage": "2 HF molecules in the cell, which is 1.7 per nm²", "series": "The coverage changes, through 1, 2, 4, 6 and 8 in the cell.", "method": "Plane-wave PAW DFT in our DFT code, with a smooth cutoff centred on 570 eV, a Γ-centred 2×2 mesh, a dipole correction, and Gaussian smearing of 0.02 eV, extrapolated to zero. Slabs and gases were relaxed in r²SCAN+rVV10. RPBE, rev-vdW-DF2 and HSE06 are single points on the r²SCAN+rVV10 structures and lattice, and of those only rev-vdW-DF2 has dispersion. The cell keeps the untreated lattice, so a modified layer can be strained. Energies have no zero-point, thermal or spin–orbit terms, and none is a barrier. Each slab's energy had a search for lower electronic states, spin-polarised ones included (a lighter one in HSE06). Each gas is the lowest of a few shapes, in each functional's own lowest spin, which needn't be the measured ground state.", "starting_surface": "H₂₈N₄₆Si₃₁, over 116.4 Å². The slab was cut from a glass that learned NEP potentials quenched from the melt, and that r²SCAN+rVV10 relaxed to zero stress. Its lower part is held, and the cut bonds there are capped with H. The learned PET-MAD-S 1.6 annealed both the glass and the slab's top, and r²SCAN+rVV10 then chose among several forms. This is one patch of 1.2 nm² of one glass, whose sites differ from each other and from other patches'. Its top has tetrahedra that share an edge, which may be unusually reactive. All that, and any count in its name, describes the surface as it was first made. A further search with nothing added, on learned potentials and then in DFT, found a rearranged form, which is the start here. Its energy against the first, in eV a cell, is -2.94 in r²SCAN+rVV10, -3.68 in RPBE and -2.88 in rev-vdW-DF2. Back bonds broken: 8 Si–N. New ones: 6 Si–N. It has 4 more NH and 2 fewer NH₂. Pairs of tetrahedra that share an edge, which may be unusually reactive: 7, against 5 at first. Atoms other than H, N, O, S and halogens that lie over 1.2 Å from the first places that they best match: 5 Si (up to 2.5 Å; 2 lifted, by up to 2.4). Its top, from which heights count, lies 0.6 Å above the first form's. A real surface needn't have this form.", "search": "Basin hopping with short anneals, on the learned potentials PET-MAD-XS and PET-MAD-S (1.6), which have no spin, tried 3,604 structures, with the added atoms on the surface, in its bonds and beneath it. From the lowest, 400 more were tried on another learned potential. The lowest from a search that began on the surface as it was first made was a start and a candidate too. The lowest structures at a neighbouring coverage (after a further search) and with other added elements were also tried here, first on a learned potential. The surface's own atoms could move, but none was added or lost. A structure didn't count if a molecule had come off (but for a hydride that hydrogen bonds hold), if two like added atoms had bonded, if one lay among the held atoms, or if it stood over 6 Å above the starting top. DFT calculated 22 of them and relaxed 16, with PET-MAD-S choosing the optimiser's steps. The lowest in this cell needn't be the real surface's form, nor one that it can reach.", "known_errors": "This surface's values haven't been checked against measurements. On elemental metals, r²SCAN+rVV10 overbound 14 measured adatoms by a mean 12% of their bonds (0.41 eV), and RPBE erred by 5%. Against nine measured enthalpies of reactions among main-group gases, the bare electronic energies were off by a mean 2% (0.16 eV) in r²SCAN+rVV10, 8% in RPBE, 5% in rev-vdW-DF2 and 2% in HSE06. Against four of tungsten's fluorides, which also lack spin–orbit coupling, r²SCAN+rVV10 overbound by a mean 7% (0.9 eV). Removal energies haven't been checked against measurements, and aren't etch rates. They can jump by several eV between coverages, with how well the hole heals. Of about 1,600 whose remaining atoms another calculation also reached, a fifth were over 10% lower with the rest in its lowest known form. RPBE's removal energies can be far below the others'. In one test each on Si, TiN and HfO₂, relaxing the slabs in RPBE at its own volume raised them by 1, 5 and 19% (up to 0.65 eV), which closed under a fifth of that difference. A second search, twice as hard and from another seed, ended over 0.05 eV a cell above or below the first in 3 of 78 plain overlayers, and in 33 of 76 rebuilt layers. Those 33 differed by a median 3% of the mean reaction energy (0.04 eV), and four by over 10%. On the same structures and one k-point, VASP differed from our DFT code by a mean 0.7% in both 173 reaction energies (0.01 eV) and 100 removal energies (0.03 eV). Lower structures can still have been missed. A rebuilt layer's shift of levels depends on the structure that its search ended in, which all the methods share. In 76 such layers a second search moved it by a mean 22% (0.24 eV) in r²SCAN+rVV10, and by up to 2 eV, with a change of sign. It moved 78 plain overlayers' shifts by a mean 4%, and seven of those by 0.05 to 0.5 eV.", "lowest_structure_in_r²SCAN+rVV10": "Back bonds broken in the cell: 4 (3 of them to the starting surface's bridging OH, NHₓ or F). Added atoms that lie beneath a neighbour, other than H on N, O or a halogen: 0. Atoms other than H, N, O, S and halogens that lie over 1.2 Å from the starting places that they best match: 1 Si (up to 1.4 Å). Still whole: 0 of the 2 HF. New bonds among the surface's own atoms: 2 Si–N. New bonds to the starting surface's terminal groups aren't counted, though those can take part.", "reaction_energies_eV (negative is downhill)": [{"reaction": "HF(g) → HF(surface, split or whole)", "mean_from_the_starting_surface": {"r²SCAN+rVV10": -2.36, "RPBE": -1.66, "rev-vdW-DF2": -2.08, "HSE06": -2.12}, "methods_on_its_sign": "they agree", "mean_from_1_to_2_in_the_cell": {"r²SCAN+rVV10": -2.59, "RPBE": -1.91, "rev-vdW-DF2": -2.37, "HSE06": -2.35}}], "taking_off_an_atom": {"about": "The energy to take one atom of the surface into the gas, alone or with ligands from within 5 Å. PET-MAD-S ranked up to 12 unlike atoms that have enough within that reach, mostly with only their own and the nearest others, and DFT relaxed what the easiest of those left behind. That had no further search, so each value is an upper bound on its reaction's energy in this cell. A lone atom was taken from a modified site. Bonds and moves are net changes, since a like atom can drop into the hole. Only these products were tried.", "from_this_surface": [{"leaves_as": "NH₃(g)", "its_unpaired_electrons_in_r²SCAN+rVV10": 0, "energy_eV": {"r²SCAN+rVV10": 1.84, "RPBE": 1.15, "rev-vdW-DF2": 1.6, "HSE06": 1.7}, "methods_on_the_sign": "they agree", "bonds_cut": {"Si–N": 1, "N–H": 1}, "net_bonds_gained_by_the_rest": {"Si–N": 1}, "its_ligands": "It had 2 of its 3 ligands, and took 1 from other atoms.", "atoms_tried": 12, "largest_move_of_the_rest_Å": 2.77}]}, "the_modified_layer": {"about": "All in r²SCAN+rVV10, as means over each group. For the surface's own atoms, two numbers are the values before and after the modification. Bonds are judged by distance. A back bond joins two of the starting surface's atoms, other than H and terminal groups, and counts as broken once it's 25% longer or another atom has gone into it. ICOHP (more negative for a stronger covalent bond, and not a bond energy) and the bond order ICOBI come from our DFT code's own, still provisional projection, and compare only between bonds of the same elements. Bader's charges are left out where their basins are in doubt. Löwdin's depend on the projection, and show only trends.", "added_atoms": [{"atoms": "2 F, bonded to 1 Si", "height_over_those_Å": 1.1, "Bader_charge_e": -0.89, "Löwdin_charge_e": -0.5, "F–Si": {"length_Å": 1.613, "ICOHP_eV": -8.37, "ICOBI": 0.61}}, {"atoms": "2 H, bonded to 1 N", "height_over_those_Å": 0.16, "Bader_charge_e": 0.41, "Löwdin_charge_e": 0.32, "H–N": {"length_Å": 1.016, "ICOHP_eV": -8.94, "ICOBI": 0.84}}], "lowest_and_highest_added_atom_over_the_starting_top_Å": [-3.24, -0.49], "mean_distance_to_the_nearest_like_added_atom_Å": {"H": 5.83, "F": 5.69}, "the_surface's_atoms": [{"atoms": "2 N, bonded to 1 H of the added atoms", "rise_Å": -0.12, "Bader_charge_e": [-2.17, -1.83], "change_of_Löwdin_charge_e": 0.04, "back_bonds_an_atom": {"before": 2.5, "kept": 1.5, "broken": 1.0}, "kept_back_bonds": {"to": "Si", "length_Å": [1.78, 1.708], "ICOHP_eV": [-7.65, -8.49], "ICOBI": [0.797, 0.843]}}, {"atoms": "2 Si, bonded to 1 F of the added atoms", "rise_Å": 0.41, "Bader_charge_e": [3.21, 3.27], "change_of_Löwdin_charge_e": 0.16, "back_bonds_an_atom": {"before": 3.5, "kept": 2.5, "broken": 1.0}, "kept_back_bonds": {"to": "N", "length_Å": [1.719, 1.699], "ICOHP_eV": [-8.19, -8.59], "ICOBI": [0.79, 0.826]}}], "broken_back_bonds_in_the_cell": 4}, "levels_eV": {"about": "The edges are the highest filled and lowest empty levels on the mesh, from the vacuum over the top face. The whole slab's are often states of its untreated back, so the upper half's take only levels with a third or more of their weight above about the starting slab's middle, and can jump by 1 eV or more as a level crosses that share. They are a thin slab's, which may be surface states, and aren't the bulk's ionisation energy or electron affinity.", "edges": {"r²SCAN+rVV10": {"before": {"whole_slab": [-4.54, -0.8], "upper_half": [-4.82, -0.8]}, "after": {"whole_slab": [-4.84, -0.65], "upper_half": [-5.12, -0.65]}}, "HSE06": {"before": {"whole_slab": [-5.15, -0.81], "upper_half": [-5.43, -0.81]}, "after": {"whole_slab": [-5.47, -0.7], "upper_half": [-5.77, -0.7]}}}, "rise_of_the_vacuum_level_over_the_held_atoms'_potential": {"r²SCAN+rVV10": 0.29, "RPBE": 0.28, "rev-vdW-DF2": 0.27, "HSE06": 0.32}}, "other_structures": {"others_that_r²SCAN+rVV10_relaxed_to_within_0.01_to_0.2_eV_a_cell": 5, "some_with_other_sites_or_bonds (which needn't be the next lowest)": [{"r²SCAN+rVV10_energy_above_this_one_eV_a_cell": 1.69, "added_atoms": "2 F bonded to 1 Si; 2 H bonded to 1 N. Broken bonds of the surface's own: 0."}]}, "structure": {"about": "Relaxed in r²SCAN+rVV10, in Cartesian Å, and without its 44 deepest atoms.", "cell": [[10.728, 0.0, 0.0], [0.593, 10.854, 0.0], [0.0, 0.0, 29.0]], "added": ["F 6.99 1.80 11.63", "H 2.07 5.90 10.41", "F 7.08 7.22 9.90", "H 8.58 9.63 8.89"], "others": ["H 8.69 10.22 12.50", "H 2.82 1.65 12.27", "H 5.41 10.67 11.65", "H 0.32 1.35 11.59", "N 8.65 10.31 11.50", "N 2.90 2.16 11.39", "H 3.87 2.39 11.25", "H 8.98 9.48 11.03", "H 2.35 4.32 10.94", "N 5.25 0.06 10.77", "Si 6.91 0.45 10.75", "N 0.41 1.47 10.59", "H 7.87 3.43 10.40", "H 9.44 2.91 10.37", "N 2.22 4.94 10.15", "H 10.57 0.77 10.13", "Si 2.04 1.53 10.03", "N 8.65 3.20 9.79", "H 5.80 8.60 9.68", "N 3.21 10.77 9.58", "Si 4.91 10.64 9.35", "H 8.69 5.21 9.13", "N 7.34 0.66 9.10", "N 5.43 9.06 8.86", "H 10.25 4.09 8.85", "N 9.05 8.72 8.83", "N 2.33 2.62 8.70", "Si 1.80 4.34 8.62", "Si 8.00 7.40 8.59", "Si 8.35 2.01 8.58", "N 8.81 5.95 8.45", "H 5.21 3.86 8.36", "Si 2.47 9.84 8.30", "N 0.80 10.08 8.21", "N 4.71 1.02 8.17", "N 10.90 4.43 8.14", "N 3.02 8.16 8.12", "N 9.84 1.68 7.86", "Si 10.38 8.90 7.75", "Si 4.71 7.99 7.69", "H 10.36 2.53 7.65", "Si 6.34 0.91 7.65", "Si 3.65 2.28 7.61", "N 11.10 7.35 7.60", "N 4.59 3.69 7.58", "Si 10.19 5.86 7.46", "N 2.41 5.46 7.39", "N 7.25 2.33 7.31", "N 5.07 6.32 7.26", "Si 2.01 7.15 7.13", "N 7.19 7.61 7.11", "Si 10.35 0.36 6.93", "Si 3.99 5.10 6.85", "N 3.01 10.46 6.81", "N 9.91 9.94 6.38", "N 7.11 10.66 6.33", "Si 6.48 6.25 6.23", "N 5.03 8.78 6.15", "Si 6.74 8.98 6.14", "N 3.00 2.20 6.00", "N 7.29 4.76 5.91"]}, "run_times": ["r²SCAN+rVV10 relaxation of the starting surface in our DFT code, with other functionals' single points, 2 runs (105 atoms): 274 to 1,083 s each on 16 vCPUs (AMD EPYC).", "r²SCAN+rVV10 relaxations of a gas in our DFT code, with other functionals' single points, 2 runs (2 to 4 atoms): 56 to 1,851 s each on 8 vCPUs (AMD EPYC).", "r²SCAN+rVV10 relaxations with the treatment undone, in our DFT code (105 atoms): 193 s on 16 vCPUs (AMD EPYC 9755).", "HSE06 single points in our DFT code, from r²SCAN+rVV10's states, 2 runs (105 to 109 atoms): 25 to 40 s each on one H100.", "basin hopping on the learned potentials PET-MAD-XS and PET-MAD-S (1.6), 7 runs (109 atoms): 934 to 2,761 s each on 16 vCPUs (AMD EPYC, Intel Xeon).", "random changes to structures, with no calculation, 2 runs: 6 s each on 4 vCPUs (Intel Xeon).", "relaxations with a learned potential, and not DFT, 9 runs (109 atoms): 1 to 31 s each on one shared H100.", "r²SCAN+rVV10 relaxations of a coverage's candidates in our DFT code, with other functionals' single points, 2 runs (109 atoms): 423 to 2,204 s each on 16 vCPUs (AMD EPYC 9755, Intel Xeon 6975P-C).", "r²SCAN+rVV10 relaxations of the surfaces that products leave behind, in our DFT code, with other functionals' single points (105 atoms): 664 s on 16 vCPUs (AMD EPYC 9755)."]}